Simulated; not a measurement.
{"formula": "Ba3SrCa2W2O12", "space_group": "P1", "property": "band gap under pressure", "method": {"name": "r²SCAN, from cells of slightly less and more volume with the shape and atoms relaxed, at 0 K", "program": "dft", "known_error": "In our tests of r²SCAN on nine mostly stiff crystals without moments, the gap's dE/d ln V was on average 1.0 eV from the measured one and its dE/dP 7 meV per GPa, though a soft crystal's error per GPa can be many times that."}, "notes": ["The slopes leave out spin–orbit coupling, which can change them.", "The remaining notes are on the crystal's structure and ground state.", "In a wide-gap oxide of Ti, V, Nb, Ta, Mo or W, the gap in r²SCAN is typically 0 to 15% below the measured edge of absorption, by our tests."], "caution": "Some of these results are doubtful; see the notes after them.", "values": {"gap_slope_with_pressure_meV_per_GPa": null, "gap_slope_with_log_volume_eV": null, "least_direct_gap_slope_with_log_volume_eV": null, "hydrostatic_bulk_modulus_GPa": null}, "structure": {"cell": {"a": 5.899, "b": 5.933, "c": 10.186, "alpha": 73.31, "beta": 73.38, "gamma": 60.28}, "sites": [["Ba", "1a", 0, 0, 0], ["Ba", "1a", 0.2483, 0.2528, 0.2497], ["Ba", "1a", 0.5037, 0.498, 0.4997], ["Sr", "1a", 0.7371, 0.7574, 0.7556], ["Ca", "1a", 0.3742, 0.3765, 0.8724], ["Ca", "1a", 0.8753, 0.8751, 0.3777], ["W", "1a", 0.1252, 0.1252, 0.6278], ["W", "1a", 0.6261, 0.6258, 0.123], ["O", "1a", -0.0036, 0.455, 0.501], ["O", "1a", 0.0731, 0.9653, 0.5067], ["O", "1a", 0.1542, 0.3104, 0.745], ["O", "1a", 0.2762, 0.7945, 0.7516], ["O", "1a", 0.2724, 0.7233, 0.2272], ["O", "1a", 0.4852, 0.0343, 0.5312], ["O", "1a", 0.5022, 0.956, -0.0042], ["O", "1a", 0.5616, 0.4726, 1.0036], ["O", "1a", 0.6925, 0.7811, 0.2413], ["O", "1a", 0.7498, 0.2914, 0.2473], ["O", "1a", 0.7749, 0.1886, 0.7291], ["O", "1a", 0.9816, 0.5292, 0.0221]], "relaxed_in": "r²SCAN", "starting_structure": "a calculated one from the Materials Project"}, "ground_state": {"method": "r²SCAN", "program": "dft", "energy_above_hull_meV_per_atom": 8, "band_gap_eV": 3.41, "band_gap_with_spin_orbit_eV": 3.39, "magnetic_order": "none"}, "notes_on_the_results": {"notes": ["Under pressure the cell's shape doesn't follow smoothly, so the numbers that follow may be far off, and don't count as results. With 2% less and more volume (steps of 0.02 in ln V), and the shape and atoms relaxed, the pressure changes by +3.69 and −2.95 GPa, which is a bulk modulus of 166 GPa. Each 1% of volume changes a by 0.55%, b by 0.51% and c by 0.43%, and the angles too. The r²SCAN gap changes by +21 meV when squeezed and by −43 meV when stretched. Those make no single slope. The squeezed side alone gives a dE/d ln V of −1.03 eV and the stretched side −2.15, and neither counts as a result. The least direct gap is given no slope, since the cell folds the bands of a smaller one.", "Its elastic constants didn't settle whether the structure is mechanically stable, and these results are for it with its symmetry kept."]}, "run_times": {"this_property": ["r²SCAN relaxation in a fixed cell, 11 runs (20 atoms, 160 k-points): from 39 s (1 step) to 2.4 min (8 steps) on 16 vCPUs, summing to 19 min.", "r²SCAN single point with band energies, 3 runs (20 atoms, 32 k-points): from 23 s to 30 s (both of those: bands at 95 k-points) on 16 vCPUs (AMD EPYC), summing to 82 s.", "Together these used 5.3 vCPU-hours."]}}